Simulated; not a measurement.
{"formula": "Hf3Ni4Sb2As2", "space_group": "I-42m", "property": "band gap under pressure", "method": {"name": "r²SCAN, from cells of slightly less and more volume with the shape and atoms relaxed, at 0 K", "program": "dft", "known_error": "In our tests of r²SCAN on nine mostly stiff crystals without moments, the gap's dE/d ln V was on average 1.0 eV from the measured one and its dE/dP 7 meV per GPa, though a soft crystal's error per GPa can be many times that."}, "notes": ["The slopes leave out spin–orbit coupling, which can change them."], "caution": "Some of these results are doubtful; see the notes after them.", "values": {"gap_slope_with_pressure_meV_per_GPa": 1.3, "gap_slope_with_log_volume_eV": -0.16, "least_direct_gap_slope_with_log_volume_eV": -0.1, "hydrostatic_bulk_modulus_GPa": 126}, "structure": {"cell": {"a": 5.969, "c": 11.409}, "sites": [["Hf", "2a", 0, 0, 0], ["Hf", "4d", 0, 0.5, 0.25], ["Ni", "8i", 0.2431, 0.2431, 0.1229], ["Sb", "4e", 0, 0, 0.2647], ["As", "4c", 0, 0.5, 0]], "relaxed_in": "r²SCAN", "starting_structure": "a calculated one from the Open Quantum Materials Database"}, "ground_state": {"method": "r²SCAN", "program": "dft", "energy_above_hull_meV_per_atom": 49, "band_gap_eV": 0.52, "band_gap_with_spin_orbit_eV": 0.52, "magnetic_order": "none"}, "notes_on_the_results": {"notes": ["With 2% less and more volume (steps of 0.02 in ln V), and the shape and atoms relaxed, the pressure changes by +2.64 and −2.41 GPa, which is a bulk modulus of 126 GPa. Each 1% of volume changes a by 0.33% and c by 0.34%.", "The r²SCAN gap changes by +3 meV when squeezed and by −4 meV when stretched, so dE/d ln V is −0.16 eV and dE/dP is 1.3 meV per GPa.", "The least direct gap changes by +1 meV when squeezed and by −3 meV when stretched, so its dE/d ln V is −0.10 eV and its dE/dP is 0.8 meV per GPa. The two sides differ, so that slope is rough.", "A slope of under 1 eV in the volume is within the method's error, so even its sign is unsure.", "The remaining notes are on the crystal's structure and ground state.", "Without spin–orbit coupling, a narrow gap in r²SCAN of a compound of Sb, Te, Hg or Tl can be too wide as well as too narrow."]}, "run_times": {"this_property": ["r²SCAN relaxation in a fixed cell, 5 runs (11 atoms, 200 k-points): from 11 s (1 step) to 20 s (4 steps) on 16 vCPUs (AMD EPYC), summing to 74 s.", "r²SCAN single point with band energies, 3 runs (11 atoms, bands at 38 k-points): from 26 s (5×5×5 k-mesh) to 27 s (147 k-points) on 4 vCPUs (AMD EPYC), summing to 80 s.", "Together these used 25 vCPU-minutes."]}}